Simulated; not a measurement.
{"formula": "LaYF6", "space_group": "P4_2/m", "property": "electric field gradients and quadrupole couplings", "method": {"name": "r²SCAN", "program": "dft", "known_error": "In our tests on 74 crystals, 83 quadrupole couplings of various elements lay typically 10% from the measured ones, and within 25% four times in five, though small ones can be far off."}, "notes": ["The gradients are for atoms at rest. Vzz is the tensor's principal value of largest size. A coupling is the size of eQVzz/h, for the isotope's tabulated quadrupole moment Q (Stone, IAEA, INDC(NDS)-0833, 2021). A site's number counts its element's sites in the structure's order.", "The remaining notes are on the crystal's structure and ground state.", "The gap of a halide in r²SCAN is typically 25 to 35% too narrow, by our tests."], "caution": "Some of these results are doubtful; see the notes after them.", "structure": {"cell": {"a": 5.408, "c": 7.967}, "sites": [["La", "2a", 0, 0, 0], ["Y", "2f", 0.5, 0.5, 0.25], ["F", "4j", 0.3035, 0.3569, 0], ["F", "8k", 0.1773, 0.2735, 0.3122]], "relaxed_in": "r²SCAN", "starting_structure": "a calculated one from the Alexandria database"}, "values": {"sites": {"La": {"Vzz_1e21_V_per_m2": -18.5, "asymmetry": 0.8, "Vzz_axis": "at right angles to c", "isotope": "139La", "quadrupole_coupling_size_MHz": 92.2, "highest_NQR_line_MHz": 18.4}, "Y": {"Vzz_1e21_V_per_m2": 5.79, "asymmetry": 0.0}, "F1": {"Vzz_1e21_V_per_m2": -2.73, "asymmetry": 0.28}, "F2": {"Vzz_1e21_V_per_m2": 2.88, "asymmetry": 0.4}}}, "ground_state": {"method": "r²SCAN", "program": "dft", "energy_above_hull_meV_per_atom": 92, "magnetic_order": "none"}, "notes_on_the_results": {"notes": ["Where the asymmetry is near 1, Vzz's sign and axis say little."]}, "run_times": {"this_property": ["r²SCAN single point with electric field gradients (16 atoms, 150 k-points): 13 s on 4 vCPUs (AMD EPYC)."]}}